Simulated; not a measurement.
{"formula": "AgCu2F8", "space_group": "I222", "property": "orbital make-up of the electronic states", "method": {"name": "r²SCAN, with Löwdin's projections of the states", "program": "our DFT code", "known_error": "In our tests on 61 crystals, our DFT code and VASP agreed within 0.05 eV on a centre and 1 point on a share nine times in ten, but another choice of orbitals often changes a share by 10 to 60% of itself, and typically moves a centre by 0.1 eV, or by 0.3 for an early metal's d and 0.7 for a metal's p."}, "notes": ["Our DFT code projects the states on free atoms' orbitals, made orthogonal by Löwdin's method, and our own script averages over energy, so counts and shares are approximate.", "A shell's centre is the mean energy of the middle 80% of its filled states, over all its element's atoms, and its marks are the means around their 10% and 90% points. Its count includes its share of the bonds, so a formally empty shell has one too.", "What a shell has below the lowest energy that is counted, as in the 2s bands of N, O and F, is left out, so its count can be short.", "Energies are from the valence-band top, and states are counted down to −12 eV. A shell may have gaps between its marks, so its centre is a mean and needn't be a level. Weight in a distant band can pull a mark far out, and the centre too.", "The shares of the highest filled and the lowest empty state are means over any states that are degenerate with them. Those within 0.3 eV can differ, since a flatter band nearby can outweigh that state.", "The rest of the states lies in shells that aren't named, such as most elements' outer s, or in no orbital, as between the atoms. Most metals' empty p shells aren't projected on, so their neighbours' counts and shares take in part of that weight.", "The remaining notes are on the crystal's structure and ground state.", "r²SCAN can choose the wrong magnetic order, or give one to a crystal that really has none."], "caution": "The crystal's structure or ground state is in some doubt; see the notes after the results.", "values": {"filled_shells": {"Ag 4d": {"electrons_per_atom": 9.3, "centre_eV": -1.84, "lower_mark_eV": -4.4, "upper_mark_eV": -0.3}, "Cu 3d": {"electrons_per_atom": 8.8, "centre_eV": -2.38, "lower_mark_eV": -5.2, "upper_mark_eV": -0.4}, "F 2p": {"electrons_per_atom": 5.6, "centre_eV": -2.65, "lower_mark_eV": -5.1, "upper_mark_eV": -0.6}}, "shares_within_0.3_eV_of_the_valence_band_top_percent": {"F 2p": 47, "Cu 3d": 28, "Ag 4d": 23, "the rest": 2}, "shares_within_0.3_eV_of_the_conduction_band_bottom_percent": {"Ag 4d": 50, "F 2p": 39, "Cu 3d": 9, "the rest": 2}, "shares_of_the_highest_filled_state_percent": {"F 2p": 48, "Ag 4d": 33, "Cu 3d": 18, "the rest": 1}, "shares_of_the_lowest_empty_state_percent": {"Ag 4d": 48, "F 2p": 41, "Cu 3d": 9, "the rest": 2}, "other_spins_edge_below_the_valence_band_top_eV": 0.13, "other_spins_edge_above_the_conduction_band_bottom_eV": 0.84, "top_and_bottom_have_opposite_spins": false}, "structure": {"cell": {"a": 5.2, "b": 5.205, "c": 10.534}, "sites": [["Ag", "2a", 0, 0, 0], ["Cu", "4j", 0, 0.5, 0.2707], ["F", "8k", 0.1743, 0.3301, 0.8447], ["F", "8k", 0.1858, 0.3451, 0.6111]], "relaxed_in": "r²SCAN", "starting_structure": "a calculated one from the Alexandria database"}, "ground_state": {"method": "r²SCAN", "program": "our DFT code", "energy_above_hull_meV_per_atom": 132, "magnetic_order": "ferromagnetic", "kind_of_order_is_decided_in_this_method": false}, "notes_on_the_results": {"notes": ["The remaining notes are on the crystal's structure and ground state.", "The crystal's relaxation began in space group I422 with 11 atoms in the primitive cell, and didn't keep that symmetry.", "Another structure of this formula, one built by analogy with a form of AgAu₂F₈, in space group P2_1/c, lies 25 meV per atom below the crystal.", "The magnetic order is undecided, since the lowest states are too close to rank with confidence.", "The gap depends on the order: in r²SCAN and on the same k-points, another state, with opposed spins and no net moment, has a gap that is 0.11 eV wider.", "Without a U, the gap in r²SCAN of a compound with moments on an open d shell can be several times too narrow."]}, "run_times": {"this_property": ["Our DFT code, r²SCAN single point with density of states (22 atoms, 108 k-points, 726-point k-mesh for the density of states, spin-polarised): 2.3 min on 16 vCPUs (AMD EPYC)."]}}